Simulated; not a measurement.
{"formula": "Ti3Ge", "space_group": "Pm-3m", "property": "relaxed structure and formation energy", "method": {"name": "r²SCAN", "program": "dft", "known_error": "On alloys and other crystals with few anions or none in our tests, it missed measured formation enthalpies by 0.05 eV per atom and volumes by 1.5% on average. Its competing phases and elements may have used any of our builds. Put on one zero, their energies agreed within 0.13 meV per atom in nine of ten, but about one magnetic run in fifty ended in another state."}, "notes": ["A learned potential took the relaxation's first steps, and DFT finished it. No distortion of lower symmetry was looked for, except any that an order of spins or orbitals brings, so the crystal may be unstable against one.", "The hull is built from a list of measured and predicted phases of these elements, in the same method. Most of those were relaxed by a learned potential and then loosely by DFT, which in a few left the potential's cell as it was.", "In our tests the cohesive energies of 22 transition metals missed by 0.4 eV per atom on average, and a compound carries its elements' errors in proportion.", "The states at the Fermi level are averaged over about 0.1 eV.", "The formation energy is relative to ω-Ti (lower in r²SCAN than its usual form) and diamond Ge."], "values": {"formation_energy_eV_per_atom": -0.413, "energy_above_hull_meV_per_atom": 89, "cohesive_energy_eV_per_atom": 4.9, "band_gap_eV": 0.0, "states_at_fermi_level_per_eV_per_atom": 0.84, "unenhanced_sommerfeld_coefficient_mJ_per_K2_per_mol_of_atoms": 1.98, "density_g_per_cm3": 5.62, "volume_Å3_per_atom": 15.96, "magnetic_order": "none", "dimensions_of_bonding": 3, "is_polar": false, "nearest_neighbours_Å": {"Ti–Ge": 2.83, "Ti–Ti": 2.83}, "neighbours": {"Ti": "8 Ti at 2.83 Å and 4 Ge at 2.83 Å [cuboctahedron]", "Ge": "12 Ti at 2.83 Å [cuboctahedron]"}, "shortest_distances_of_other_pairs_Å": {"Ge–Ge": 4.0}, "lowest_mixture_of_other_formulas": [{"formula": "Ti2Ge", "space_group": "P-62m", "share_of_atoms": 0.75, "formation_energy_eV_per_atom": -0.67, "structure_is_from": "Alexandria"}, {"formula": "Ti", "share_of_atoms": 0.25}], "energy_above_that_mixture_meV_per_atom": 89}, "structure": {"cell": {"a": 3.997}, "sites": [["Ti", "3c", 0, 0.5, 0.5], ["Ge", "1a", 0, 0, 0]], "relaxed_in": "r²SCAN", "before_relaxation": {"source": "a calculated one from the Open Quantum Materials Database", "space_group": "Pm-3m", "cell": {"a": 3.997}, "sites": [["Ti", "3c", 0, 0.5, 0.5], ["Ge", "1a", 0, 0, 0]]}}, "notes_on_the_results": {"notes": ["Another structure of this formula, one built by analogy in space group P4_2/n, lies 83 meV per atom below the crystal. That structure has a formation energy of −0.496 eV per atom and 16.9 Å³ per atom, and is listed with 32 atoms in its primitive cell. On its own mesh of k-points, that structure's gap is zero in r²SCAN.", "Another structure of this formula, one from the Materials Project in space group I-4, lies 73 meV per atom below the crystal.", "No lower state came from starting with parallel or opposed spins."]}, "run_times": {"relaxation_and_ground_state": ["The learned potential PET-MAD, first guess at the structure, which DFT may not use (4 atoms): 12 s on 4 vCPUs (AMD EPYC).", "r²SCAN single point, 11 runs: from 4 s (4 atoms, 500 k-points, light settings) to 31 s (8 atoms, 432 k-points, spin-polarised, light settings) on 4 vCPUs (Intel Xeon), summing to 2.3 min.", "r²SCAN relaxation, 2 runs (4 atoms, 4 steps): 12 s (9×9×9 k-mesh) and 17 s (3,456 k-points) on 4 vCPUs (Intel Xeon).", "r²SCAN single point with band energies (4 atoms, 686 k-points, bands at 140 k-points): 12 s on 4 vCPUs (Intel Xeon).", "Together these used 13 vCPU-minutes."]}}